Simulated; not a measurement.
{"formula": "ZnInGaO4", "crystal": "ordered InGaZnO4", "space_group": "R3m", "property": "how much a point defect lowers the lattice thermal conductivity", "of": {"defect": "As on Zn's site", "site": "3a (0, 0, -0.0004)", "charge": 1, "unpaired_electrons": 0, "guest's_distance_from_that_site_in_r²SCAN_Å": 0.09, "masses_amu": {"As": 74.9, "Zn": 65.4}, "1e20_per_cm3_as_percent_of_the_atoms": 0.12}, "series": ["Defects on Zn's site in ordered InGaZnO4, at a charge of +1, as scatterers of heat", "As on Zn's site in ordered InGaZnO4, at each charge, as a scatterer of heat", "As on Zn's site in different crystals, at a charge of +1, as a scatterer of heat"], "method": {"programs": "VASP 6.6.1 for the forces, phono3py 4.13 for three-phonon scattering and the Boltzmann equation, FourPhonon 1.3 for four-phonon scattering, and our own scripts for the sum over the three lowest branches, isotope scattering (by Tamura's formula), relaxations, force constants and T-matrix", "steps": ["The defect's spin and starting structure were taken from a separate search of ours in VASP, among several structures.", "It was relaxed in r²SCAN in supercells of 63 and 175 sites, and from r²SCAN's structure in HSE06 and in PBEsol in 63, each at that method's own lattice constants, in a uniform background charge. Its distances and stretching constants are given for the large supercell in r²SCAN, and for the small one in the other two.", "In each of those, force constants were calculated for the guest and its first neighbours, and for any far-moved or spin-bearing atoms and their neighbours, by moves of ±0.02 Å, with symmetry used for equivalent atoms. In r²SCAN's small supercell that was done for the nearest 15 atoms, out to about the second neighbours, and every method takes the outer ones' part from there. HSE06 and PBEsol take the change from the small supercell to the large one from r²SCAN. Further out, to about 9 Å, the change in the force constants comes from the defect's strain and the pure crystal's third-order constants.", "Each phonon's rate of scattering is the T-matrix's, which holds to all orders for one defect in an endless crystal (after Mingo and others, 2010). It's averaged over the defect's orientations, multiplied by the concentration, and added to the phonon's other rates. A rate that is given for a frequency is a weighted mean over the phonons within about 12% of it, each scaled to it as the fourth power (or within about 20% and as the square, for the pure crystal's). So near a sharp resonance it can be far from the rate at that very frequency. Mass and bonds interfere, so their separate parts don't add up to the whole. A resonance here is a frequency at which one scattering channel's phase shift rises through an odd multiple of π/2, where that channel scatters as strongly as it can. It may be sharp or very broad, and is counted only if the shift goes on by at least 0.1π before it falls back. The shifts are found with the crystal's spectrum smoothed over about 0.2% of its highest frequency, so a resonance that needs a sharper feature of that spectrum, such as a flat band's edge, isn't counted. In 200 tests on coarser grids of frequencies and wavevectors, 96% gave the same result within 3%. In the others the lowest resonance moved by up to 60%, or was found on only one grid.", "The pure crystal was relaxed in each method, at 0 K and with no thermal expansion. HSE06's was relaxed in r²SCAN with the hybrid's change in the forces and stress added, as found in a supercell of 63 atoms.", "Its harmonic force constants come from moving each atom by ±0.02 Å, in r²SCAN in a supercell of 224 atoms. HSE06's and PBEsol's are those, plus the method's own difference from r²SCAN in 63 atoms. Each supercell has one k-point, away from Γ, and a cutoff of 420 eV. The dipoles' long-range part has VASP's Born charges in PBEsol, and the electronic permittivity in r²SCAN from our DFT code. It's multiplied by 1.07 in HSE06 and 0.89 in PBEsol, as fitted to their distant force constants.", "Its third- and fourth-order constants were fitted to the forces in small, randomly shaken supercells, in r²SCAN and in PBEsol. HSE06 has no fit of its own. It takes r²SCAN's, with the third order multiplied by 0.97, the ratio of the two methods' cubic forces in one shaken supercell.", "The conductivity is the lattice's alone, with three-phonon, four-phonon and natural isotope scattering, and is a mean over directions unless one is named. Relaxation times were summed over a mesh of 4,761 wavevectors, except in the three lowest branches, which our own script summed over 6,000 distinct ones that crowd towards Γ. There the three- and four-phonon rates are interpolated, with the three-phonon ones near Γ calculated on meshes two and four times as fine. For longer waves than were calculated, both are taken to fall as the square of the frequency. What the full solution of the Boltzmann equation adds to the relaxation times' result was taken from a mesh of 729 wavevectors, and the tunnelling between branches was added."], "known_error": "This method missed our pass mark against measurements at 300 K. For 11 impurities that give few free carriers, r²SCAN's added thermal resistivity is typically off by a factor of 1.6, either way, where the mark was 1.5. The worst three are off by 2.5 to 3, and the conductivity itself typically by 22%. Of 21 pairs of their samples that differ clearly, 15 are in the right order. A twelfth impurity gave no result. No oxide is in that check. It's much worse for dopants that give free carriers. For five in Si, 3C-SiC and GaN, the measured added resistivity is typically four times r²SCAN's, and can be far more, probably because the carriers' own scattering is left out. So these values aren't those of a crystal with that many free carriers. The change in the force constants is cut off beyond the nearest atoms, in every method alike. Against r²SCAN's own forces for a frozen sound wave, on ten dopants, that put the bonds' part of the scattering off by about 10% in the middle of the acoustic band, and by a typical factor of 1.5 (2.7 at worst) at the lowest frequencies tested, either way. Against published calculations of 12 defects, r²SCAN's added resistivity is within 40% for nine. For three shallow dopants it's about two to four times smaller than theirs, which we haven't explained."}, "results": {"r²SCAN": {"mean_conductivity_at_300_K_without_free_carriers_W_per_m_K": {"pure": 24.6, "1e17 per cm³": 24.6, "1e18 per cm³": 24.5, "1e19 per cm³": 23.2, "1e20 per cm³": 17.9, "1e21 per cm³": 9.6}, "defects_per_cm3_that_lower_it_by": {"a tenth": 2e+19, "half": 4.5e+20}, "with_1e20_defects_per_cm3": {"fall_at_300_K_percent": 27, "added_thermal_resistivity_at_300_K_m_K_per_kW": 15, "conductivity_at_300_K_with_part_of_the_scattering_W_per_m_K": {"the change of mass alone": 24.5, "the change of the bonds alone": 18.0}, "other_conductivities_W_per_m_K": {"across c, at 300 K": {"pure": 27.8, "with_defects": 19.8}, "along c, at 300 K": {"pure": 18.2, "with_defects": 14.0}, "at 200 K": {"pure": 43.5, "with_defects": 27.7}, "at 400 K": {"pure": 17.2, "with_defects": 13.4}, "at 600 K": {"pure": 10.6, "with_defects": 8.93}, "with boundaries that limit free paths to 20 nm, at 300 K": {"pure": 5.76, "with_defects": 4.67}, "with boundaries that limit free paths to 100 nm, at 300 K": {"pure": 10.4, "with_defects": 7.34}, "with boundaries that limit free paths to 1000 nm, at 300 K": {"pure": 17.0, "with_defects": 11.3}}, "below_which_half_of_the_heat_is_carried_by_relaxation_times_at_300_K": {"frequency_THz": {"pure": 1.7}, "free_path_nm": {"pure": 180}}, "mean_scattering_rates_of_phonons_at_300_K_per_ns": {"0.5 THz": {"by_the_defects": 0.056, "by_their_mass_alone": 0.00011, "by_their_bonds_alone": 0.056}, "1 THz": {"by_the_defects": 1.3, "by_their_mass_alone": 0.0021, "by_their_bonds_alone": 1.2, "in_the_pure_crystal": 8.0}, "1.5 THz": {"by_the_defects": 13, "by_their_mass_alone": 0.013, "by_their_bonds_alone": 12, "in_the_pure_crystal": 21}, "2 THz": {"by_the_defects": 150, "by_their_mass_alone": 0.057, "by_their_bonds_alone": 130, "in_the_pure_crystal": 37}, "3 THz": {"by_their_mass_alone": 0.8, "in_the_pure_crystal": 130}, "4 THz": {"by_the_defects": 72, "by_their_mass_alone": 3.3, "by_their_bonds_alone": 70}}}, "lowest_resonance": {"frequency_THz": 2.1}, "the_guest's_neighbours": [{"to": "2 O", "distance_Å": 1.85, "stretching_constant_eV_per_Å2": 11.2}, {"to": "1 O", "distance_Å": 1.86, "stretching_constant_eV_per_Å2": 8.5}, {"to": "1 O", "distance_Å": 2.51, "stretching_constant_eV_per_Å2": -1.1}, {"to": "1 O", "distance_Å": 2.57, "stretching_constant_eV_per_Å2": 0.4}], "Zn's_neighbours_in_the_pure_crystal": [{"to": "1 O", "distance_Å": 1.97, "stretching_constant_eV_per_Å2": 5.5}, {"to": "3 O", "distance_Å": 2.0, "stretching_constant_eV_per_Å2": 4.9}, {"to": "1 O", "distance_Å": 2.52, "stretching_constant_eV_per_Å2": -0.7}], "principal_stiffnesses_against_moving_that_atom_alone_eV_per_Å2": {"As": [18.0, 18.2, 21.5], "Zn in the pure crystal": [10.4, 10.4, 11.0]}}, "HSE06": {"mean_conductivity_at_300_K_without_free_carriers_W_per_m_K": {"pure": 25.5, "1e17 per cm³": 25.5, "1e18 per cm³": 25.2, "1e19 per cm³": 23.5, "1e20 per cm³": 17.3, "1e21 per cm³": 8.99}, "defects_per_cm3_that_lower_it_by": {"a tenth": 1.4e+19, "half": 3.3e+20}, "with_1e20_defects_per_cm3": {"fall_at_300_K_percent": 32, "added_thermal_resistivity_at_300_K_m_K_per_kW": 19, "conductivity_at_300_K_with_part_of_the_scattering_W_per_m_K": {"the change of mass alone": 25.4, "the change of the bonds alone": 17.4}, "other_conductivities_W_per_m_K": {"across c, at 300 K": {"pure": 28.7, "with_defects": 19.3}, "along c, at 300 K": {"pure": 19.1, "with_defects": 13.4}, "at 200 K": {"pure": 44.8, "with_defects": 26.2}, "at 400 K": {"pure": 17.8, "with_defects": 13.1}, "at 600 K": {"pure": 11.0, "with_defects": 8.85}, "with boundaries that limit free paths to 20 nm, at 300 K": {"pure": 5.88, "with_defects": 4.66}, "with boundaries that limit free paths to 100 nm, at 300 K": {"pure": 10.7, "with_defects": 7.16}, "with boundaries that limit free paths to 1000 nm, at 300 K": {"pure": 17.4, "with_defects": 10.7}}, "below_which_half_of_the_heat_is_carried_by_relaxation_times_at_300_K": {"frequency_THz": {"pure": 1.7}, "free_path_nm": {"pure": 180}}, "mean_scattering_rates_of_phonons_at_300_K_per_ns": {"0.5 THz": {"by_the_defects": 0.094, "by_their_mass_alone": 0.00011, "by_their_bonds_alone": 0.094, "in_the_pure_crystal": 1.7}, "1 THz": {"by_the_defects": 2.4, "by_their_mass_alone": 0.0019, "by_their_bonds_alone": 2.4, "in_the_pure_crystal": 8.2}, "1.5 THz": {"by_the_defects": 33, "by_their_mass_alone": 0.012, "by_their_bonds_alone": 32, "in_the_pure_crystal": 20}, "2 THz": {"by_the_defects": 210, "by_their_mass_alone": 0.047, "by_their_bonds_alone": 200, "in_the_pure_crystal": 35}, "3 THz": {"by_the_defects": 72, "by_their_mass_alone": 0.6, "by_their_bonds_alone": 72, "in_the_pure_crystal": 120}, "4 THz": {"by_the_defects": 79, "by_their_mass_alone": 3.3, "by_their_bonds_alone": 77}}}, "lowest_resonance": {"frequency_THz": 1.9}, "the_guest's_neighbours": [{"to": "2 O", "distance_Å": 1.83, "stretching_constant_eV_per_Å2": 13.2}, {"to": "1 O", "distance_Å": 1.86, "stretching_constant_eV_per_Å2": 8.7}, {"to": "1 O"}, {"to": "1 O", "distance_Å": 2.59, "stretching_constant_eV_per_Å2": 0.1}], "Zn's_neighbours_in_the_pure_crystal": [{"to": "1 O", "distance_Å": 1.98, "stretching_constant_eV_per_Å2": 5.2}, {"to": "3 O", "distance_Å": 2.0, "stretching_constant_eV_per_Å2": 4.9}, {"to": "1 O", "distance_Å": 2.54, "stretching_constant_eV_per_Å2": -0.8}], "principal_stiffnesses_against_moving_that_atom_alone_eV_per_Å2": {"As": [19.4, 20.6, 23.9], "Zn in the pure crystal": [10.7, 10.7, 10.9]}}, "PBEsol": {"mean_conductivity_at_300_K_without_free_carriers_W_per_m_K": {"pure": 23.3, "1e17 per cm³": 23.3, "1e18 per cm³": 23.0, "1e19 per cm³": 21.0, "1e20 per cm³": 14.6, "1e21 per cm³": 6.78}, "defects_per_cm3_that_lower_it_by": {"a tenth": 1e+19, "half": 2.3e+20}, "with_1e20_defects_per_cm3": {"fall_at_300_K_percent": 37, "added_thermal_resistivity_at_300_K_m_K_per_kW": 26, "conductivity_at_300_K_with_part_of_the_scattering_W_per_m_K": {"the change of mass alone": 23.2, "the change of the bonds alone": 14.7}, "other_conductivities_W_per_m_K": {"across c, at 300 K": {"pure": 26.2, "with_defects": 16.2}, "along c, at 300 K": {"pure": 17.5, "with_defects": 11.4}, "at 200 K": {"pure": 41.0, "with_defects": 21.6}, "at 400 K": {"pure": 16.3, "with_defects": 11.2}, "at 600 K": {"pure": 10.2, "with_defects": 7.77}, "with boundaries that limit free paths to 20 nm, at 300 K": {"pure": 5.48, "with_defects": 4.44}, "with boundaries that limit free paths to 100 nm, at 300 K": {"pure": 9.81, "with_defects": 6.65}, "with boundaries that limit free paths to 1000 nm, at 300 K": {"pure": 16.0, "with_defects": 9.39}}, "below_which_half_of_the_heat_is_carried_by_relaxation_times_at_300_K": {"frequency_THz": {"pure": 1.6}, "free_path_nm": {"pure": 190}}, "mean_scattering_rates_of_phonons_at_300_K_per_ns": {"0.5 THz": {"by_their_mass_alone": 0.00013, "in_the_pure_crystal": 1.9}, "1 THz": {"by_their_mass_alone": 0.0023, "in_the_pure_crystal": 8.4}, "1.5 THz": {"by_their_mass_alone": 0.014, "in_the_pure_crystal": 22}, "2 THz": {"by_their_mass_alone": 0.069, "in_the_pure_crystal": 40}, "3 THz": {"by_their_mass_alone": 1.1, "in_the_pure_crystal": 120}, "4 THz": {"by_their_mass_alone": 3.9, "in_the_pure_crystal": 190}}}, "the_guest's_neighbours": [{"to": "1 O", "distance_Å": 1.92, "stretching_constant_eV_per_Å2": 7.7}, {"to": "1 O", "distance_Å": 1.95, "stretching_constant_eV_per_Å2": 6.1}, {"to": "1 O", "distance_Å": 1.97, "stretching_constant_eV_per_Å2": 3.4}, {"to": "1 O", "distance_Å": 2.27, "stretching_constant_eV_per_Å2": 1.1}, {"to": "1 O", "distance_Å": 2.37, "stretching_constant_eV_per_Å2": -1.3}], "Zn's_neighbours_in_the_pure_crystal": [{"to": "1 O", "distance_Å": 1.97, "stretching_constant_eV_per_Å2": 5.4}, {"to": "3 O", "distance_Å": 2.0, "stretching_constant_eV_per_Å2": 4.7}, {"to": "1 O", "distance_Å": 2.52, "stretching_constant_eV_per_Å2": -0.7}], "principal_stiffnesses_against_moving_that_atom_alone_eV_per_Å2": {"As": [13.8, 14.2, 15.0], "Zn in the pure crystal": [10.0, 10.0, 10.5]}}}, "structure": {"host": {"cell_in_Å": {"r²SCAN": {"a": 3.317, "c": 25.809}, "HSE06": {"a": 3.313, "c": 25.837}, "PBEsol": {"a": 3.317, "c": 25.791}}, "sites_in_r²SCAN": [["Zn", "3a", 0.0, 0.0, -0.0004], ["In", "3a", 0.0, 0.0, 0.2153], ["Ga", "3a", 0.0, 0.0, 0.4313], ["O", "3a", 0.0, 0.0, 0.0973], ["O", "3a", 0.0, 0.0, 0.3548], ["O", "3a", 0.0, 0.0, 0.507], ["O", "3a", 0.0, 0.0, 0.9232]], "starting_structure": "a calculated one from the Materials Project"}, "the_guest's_place_in_r²SCAN_as_fractions_of_the_cell": [0.009, 0.989, 0.997], "nearby_atoms_in_r²SCAN_in_Å_from_the_guest_with_x_along_a_and_y_in_the_plane_of_a_and_b": [["As", 0.0, 0.0, 0.0], ["O", -1.62, -0.76, 0.48], ["O", -0.15, 1.78, 0.48], ["O", -0.17, 0.1, -1.85], ["O", 0.02, -0.01, 2.51], ["O", 2.11, -1.22, 0.83], ["Ga", -1.66, -0.9, 2.7], ["Ga", -0.05, 1.89, 2.7], ["Zn", 1.63, 2.89, 0.06], ["Zn", -1.69, -2.85, 0.06], ["Ga", 1.74, -1.0, 2.65], ["Zn", 1.68, -2.92, 0.05], ["Zn", 3.37, 0.01, 0.05], ["Zn", -1.78, 2.93, 0.03], ["Zn", -3.43, 0.08, 0.03]]}, "notes": {"on all the methods": ["These values are for this defect alone, spread at random, with no clusters or precipitates. The higher concentrations may be far more than the crystal can dissolve.", "A charged defect comes with free carriers or with other defects that balance its charge, and their own scattering is left out, as is any heat that carriers conduct. For a shallow dopant, the free carriers can scatter more than the dopant does.", "The charge's pull on the ions is included only within the supercell. In 16 tests in r²SCAN, carrying it on to 11 Å by Coulomb's law typically raised the added resistivity by about 10% (from −4 to +21%), so it's probably a little low here, unless other charges screen that pull. The rates at the lowest frequencies typically rose by half, and at most nearly threefold, while some others fell. In 56 more tests it moved the lowest resonance by over 10% in about a tenth, and at most by a factor of two.", "In r²SCAN the defect has less symmetry in the small supercell than in the large one. So where HSE06 and PBEsol split neighbours or stiffnesses that are alike in r²SCAN, that's probably their small supercell's doing.", "Spin–orbit coupling is left out.", "In r²SCAN, the added resistivity at 1e20 per cm³ changes by 0.18% without the finest mesh of wavevectors, by relaxation times, and by 1.6% if the second neighbours' own force constants come from the strain alone.", "The real material's atoms are disordered, which scatters phonons strongly. This ordered model conducts much better, so a defect lowers its conductivity by a larger share.", "The pure crystal's own force constants and scattering rates were calculated once beforehand, in 1,491 core-hours, which the runs below leave out.", "VASP prints its BRMIX warning once in a charged cell's first, rough run, since that starts from neutral atoms' density. That one is harmless."]}, "run_times": ["r²SCAN relaxation in VASP (63 atoms): 1,098 s on 16 vCPUs (AMD EPYC).", "r²SCAN force constants in VASP, 3 runs (63 atoms): 2,546 to 4,799 s each on 16 vCPUs (AMD EPYC, Intel Xeon).", "the change in the force constants, and the supercell's stability, 4 runs: 2 s each on 4 vCPUs (AMD EPYC, Intel Xeon).", "r²SCAN relaxation in VASP, 2 runs (175 atoms): 1,002 to 1,604 s each on 32 vCPUs (AMD EPYC).", "r²SCAN force constants in VASP, 7 runs (175 atoms): 2,460 to 4,142 s each on 32 vCPUs (AMD EPYC, Intel Xeon).", "the T-matrix, and the Boltzmann equation in phono3py, 3 runs: 229 to 278 s each on 16 vCPUs (AMD EPYC).", "the scattering's phase shifts, for any resonances, 3 runs: 77 to 78 s each on 16 vCPUs (AMD EPYC).", "HSE06 relaxation in VASP (63 atoms): 999 s on 16 vCPUs (AMD EPYC).", "HSE06 force constants in VASP, 9 runs (63 atoms): 1,733 to 2,604 s each on 16 vCPUs (AMD EPYC, Intel Xeon).", "PBEsol relaxation in VASP (63 atoms): 535 s on 16 vCPUs (AMD EPYC).", "PBEsol force constants in VASP (63 atoms): 2,045 s on 16 vCPUs (AMD EPYC)."]}